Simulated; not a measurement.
{"formula": "PdPt2Ga2", "space_group": "R-3m", "property": "optical response and colour of a metal", "method": {"name": "r²SCAN", "program": "dft", "known_error": "In our tests on 21 metals, its reflectance near 633 nm missed the measured one by 4 percentage points in the median, but by 19 to 28 in copper, TiN and AuAl₂, and in an earlier test by 38 in VN."}, "notes": ["The spectrum is that of independent particles, without local fields or spin–orbit coupling. The free electrons' damping isn't calculated, but taken as 0.1 eV. The transitions between bands are smeared by 0.1 eV, and their lifetimes, which would smooth peaks and dips, are left out.", "A reflectance is a flat surface's at normal incidence, and the colour is that of its mirror reflection in daylight. They and ε are means over polarisations. The film is free-standing and has that mean ε, and the sunlight is AM1.5G. The sphere is far smaller than the wavelength, and a value for a range is a mean over photon energy.", "The lowest plasmon is taken as the first energy at which ε₁ rises through zero with an ε₂ under 2, or under 5 if that zero is sharp. The strongest peak of energy loss can lie far higher. Over 8 eV ε₁ often grazes zero, so the plasmon can be many eV wide, and another zero could have counted. Its energy hasn't been tested against measurement."], "values": {"unscreened_plasma_energy_of_free_electrons_eV": 6.12, "least_unscreened_plasma_energy_over_polarisations_eV": 4.73, "polarisation_of_plasmon_and_onset": "across c", "lowest_plasmon_eV": 12.88, "interband_onset_eV": null, "reflectance_percent": {"450 nm": 40, "550 nm": 57, "633 nm": 63, "650 nm": 64}, "permittivity_at_633_nm": {"ε1": -8.3, "ε2": 15}, "interband_ε2": {"0.5 eV": 25, "0.75 eV": 27, "1 eV": 25, "1.25 eV": 25, "1.5 eV": 25, "2 eV": 14, "3 eV": 11, "5 eV": 8.7}, "plasmonic_quality_−ε1/ε2_at_633_nm": 0.55, "colour_CIELAB": {"L*": 80, "a*": 1, "b*": 16, "C*": 16}, "sunlight_absorbed_by_an_opaque_piece_percent": 38, "daylight_through_a_10_nm_film_percent": 35, "width_of_hyperbolic_range_eV": 0.0, "absorption_of_a_small_sphere_in_water_um2_per_um3": {"400 to 700 nm": 21, "700 to 1350 nm": 4.8}, "mean_interband_ε2_from_800_to_2500_nm": 26}, "structure": {"cell": {"a": 4.222, "c": 14.505}, "sites": [["Pd", "3a", 0, 0, 0], ["Pt", "6c", 0, 0, 0.2188], ["Ga", "6c", 0, 0, 0.4013]], "relaxed_in": "r²SCAN", "starting_structure": "a calculated one from the Alexandria database"}, "ground_state": {"method": "r²SCAN", "program": "dft", "energy_above_hull_meV_per_atom": 58, "magnetic_order": "none"}, "notes_on_the_results": {"notes": ["The free electrons' plasma energy is 6.12 eV (6.7 across c and 4.7 along c). The plasmon is given for light polarised across c, where the crystal conducts best. That polarisation's ε₁ first rises through zero at 2.64 eV, but with an ε₂ of 9.2 that is too damped to count as a plasmon. The lowest zero that is sharp, or has little loss, is the plasmon at 12.88 eV.", "For light polarised across c, the ε₂ of the transitions between bands is already over 1 at 0.3 eV, the lowest energy that is looked at, so no onset is given. A clear window, in which it stays under 1 just above the plasmon, is looked for only where the plasmon lies under 5 eV.", "At 633 nm, depending on the polarisation, it reflects 65% across c and 59% along c, a contrast of 6 points.", "Between 0.5 and 5 eV, a small sphere of it in water absorbs with its most prominent peak at 2.46 eV, where its cross-section for each volume is 29 μm² per μm³ and ε is −2.2 + 8.3i. By 5 eV that cross-section has risen further, to 47. The sphere's plasmon needs ε₁ near −3.5 and a small ε₂.", "From 6.06 eV to 6.75 eV, ε₁ is negative for one polarisation and positive for another, and that is the widest of several such stretches. But to count as hyperbolic it has to be larger in size than ε₂ in both, and no such range is 0.05 eV wide. Within that stretch it comes nearest at 6.56 eV, where ε is 0.47 + 7.1i across c and −0.18 + 7.1i along c."]}, "run_times": {"this_property": ["r²SCAN single point with independent-particle optics (5 atoms, 800 k-points, 80 bands, k·p interpolation between the k-points): 84 s on 4 vCPUs (Intel Xeon)."]}}